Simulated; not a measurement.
{"formula": "Sn2S3", "space_group": "Pnma", "property": "point defect", "of": {"defect": "As on S's site", "site": ["S", "4c", 0.0199, 0.25, 0.3935]}, "method": {"name": "HSE06 supercell at one k-point, with the atoms relaxed from where r²SCAN+rVV10 left them after a search in PBEsol, and corrected for its size, with r²SCAN+rVV10's changes of energy in a larger supercell of 120 atoms", "program": "VASP 6.6.1, with our DFT code for the band gap and the permittivities, and pydefect 0.10.1 for the correction", "known_error": "Only two deep acceptors' levels were checked, which were 0.06 and 0.13 eV deeper than measured; those tests had no larger supercell and no relaxation in the hybrid."}, "notes": ["Only the nearest neighbours are listed, so longer bonds may be left out. An element's sites are numbered in the order in which the structure lists them."], "caution": "Some of these results are doubtful; see the notes after them.", "values": {"host_band_gap_eV": 1.33, "stable_charges": [0, -1], "transition_levels": [{"charges": "0/-1", "above_valence_band_eV": null, "below_conduction_band_eV": null}]}, "structure": {"cell": {"a": 8.974, "b": 3.758, "c": 14.084}, "sites": [["Sn", "4c", 0.0213, 0.25, 0.1682], ["Sn", "4c", 0.163, 0.25, 0.5517], ["S", "4c", 0.0199, 0.25, 0.3935], ["S", "4c", 0.1633, 0.25, 0.996], ["S", "4c", 0.2844, 0.25, 0.7122]], "relaxed_in": "r²SCAN+rVV10", "starting_structure": "a measured one from the Crystallography Open Database"}, "ground_state": {"method": "r²SCAN+rVV10", "program": "our DFT code", "energy_above_hull_meV_per_atom": 0, "magnetic_order": "none"}, "notes_on_the_results": {"notes": ["Charges from +1 to −1 were calculated, in a supercell of 60 atoms whose images lie 9.7 Å apart. There, at one mean-value k-point, away from Γ, VASP relaxed 61 defect structures with PBEsol, and then, with r²SCAN+rVV10, the best at each charge that the defect held. A relaxation stops, often at its first step in the second functional, once it is predicted to gain under 4 meV more in the first or 8 meV in the second, and that gain is counted. One that runs out of steps may have up to 50 meV left. The size correction (after Kumagai and Oba) uses a static permittivity of 16 to 21 by axis. Each of three sites of S had its own search through the charges. The numbers here are for the site S1, on which the defect costs least in PBEsol at a charge of −1.", "VASP then relaxed the perfect cell and three of the defect's structures in HSE06, on the same lattice but without dispersion forces. The perfect cell's atoms moved by up to 0.04 Å, which gained 0.09 eV, and the defect's structures were given the same moves beforehand. The valence-band top is the perfect cell's highest level, moved by r²SCAN's step from its k-point to the true top. The gap of 1.33 eV is HSE06's by our DFT code on r²SCAN's structure, plus the 0.09 eV by which relaxing widened it at the cell's k-point. These values leave out spin–orbit coupling, which hardly changes the ground state's gap.", "A carrier is widely spread in the hybrid. In so small a cell its exchange with itself and the size correction then make its level too deep, so that isn't settled. In our tests such acceptors came out 0.15 to 0.35 eV deeper than measured.", "With r²SCAN+rVV10, VASP also relaxed the states that are stable or nearly so in a larger supercell, of 120 atoms whose images lie 14.4 Å apart, and corrected them likewise. That changed their energies by +0.08 eV at +1 and 0.00 eV at −1. HSE06 wasn't run in that cell, and its energies at those charges are given the same changes.", "As the Fermi level rises through the gap, the defect's charge goes from 0 to −1. (0/−1) isn't settled, and came out 0.12 eV above the valence-band top and 1.21 eV below the conduction-band bottom. No positive state was found to be stable in the gap (though the crossing (+1/0) lies only 0.03 eV inside the valence band).", "Counting from the valence-band top, the study from r²SCAN+rVV10's energies, in HSE06's gap of 1.24 eV on r²SCAN's structure, has (0/−1) not settled.", "At a charge of −1, it has 4 Sn at 2.62 to 3.08 Å, where S had 4 Sn at 2.55 to 3.20 Å. At a charge of 0, with one unpaired electron, it has 4 Sn at 2.63 to 3.06 Å, where S had 4 Sn at 2.55 to 3.20 Å.", "At a charge of +1 it can rearrange, but the best such structure that was found misses being stable by 0.03 eV where it comes nearest: it has 1 S at 2.30 Å and 2 Sn at 2.65 to 2.74 Å, where S had 3 Sn at 2.55 to 2.60 Å (of which 1 Sn is now 3.42 Å away), and lies 0.5 Å off the site, and one S atom has moved 1.3 Å towards the defect's site.", "The defect's own relaxation in HSE06 gained 0.02 eV at +1, 0.01 eV at 0 and 0.03 eV at −1. At a charge of 0 a carrier has a wide orbital, which in so small a cell gains up to 0.09 eV too much by exchange with itself, so it may be bound that much less. At a charge of 0 the hybrid started from a structure that may spread the hole too far in so polar a crystal, so its level may be deeper.", "The levels on the other sites are only for information, and are from r²SCAN+rVV10's energies in the first supercell, counted from HSE06's valence-band top. On S2 it costs 0.27 eV more in mid-gap, and has (+1/−1) unsettled at 0.32 eV. On S3 it costs 0.48 eV more in mid-gap, and has (+3/+1) unsettled at 0.15 eV; (+1/−1) unsettled at 0.26 eV. So a lower state on another site may have been missed.", "The remaining notes are on the crystal's structure and ground state.", "At its size, the gap in r²SCAN+rVV10 is typically 20 to 40% too narrow, by our tests, and can be under half the real one."]}, "run_times": {"this_property": ["Our DFT code, r²SCAN single point, 2 runs (20 atoms): 13 s (20 k-points) and 23 s (84 k-points) on 4 vCPUs (AMD EPYC).", "Our DFT code, r²SCAN single point with band energies, 3 runs (20 atoms, 48 k-points): from 8 s (bands at 18 k-points) to 13 s (bands at 75 k-points) on 16 vCPUs (AMD EPYC), summing to 31 s.", "Our DFT code, r²SCAN single point with band energies, 2 runs (20 atoms): 23 s (48 k-points, bands at 5 k-points) and 55 s (42 k-points, bands at 4 k-points) on 4 vCPUs (AMD EPYC).", "Our DFT code, HSE06 single point with band energies (20 atoms, 32 k-points, bands at 6 k-points): 1.7 min on 32 vCPUs (AMD EPYC).", "Our DFT code, r²SCAN DFPT Γ-point phonons, permittivity and Born charges with their ground state (20 atoms, 48 k-points, further k-points of its own for the field's response): 94 s on 16 vCPUs (AMD EPYC).", "pydefect, finite-size charge corrections, 69 runs: 2 to 5 s each on 4 vCPUs, summing to 2.7 min.", "Its runs, timed or not, include those on the perfect crystal, and the semilocal search for the defect's structures."]}}